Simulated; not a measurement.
{"formula": "Pd3PtSn", "space_group": "Pnma", "property": "optical response and colour of a metal", "method": {"name": "r²SCAN", "program": "dft", "known_error": "In our tests on 21 metals, its reflectance near 633 nm missed the measured one by 4 percentage points in the median, but by 19 to 28 in copper, TiN and AuAl₂, and in an earlier test by 38 in VN."}, "notes": ["The spectrum is that of independent particles, without local fields or spin–orbit coupling. The free electrons' damping isn't calculated, but taken as 0.1 eV. The transitions between bands are smeared by 0.1 eV, and their lifetimes, which would smooth peaks and dips, are left out.", "A reflectance is a flat surface's at normal incidence, and the colour is that of its mirror reflection in daylight. They and ε are means over polarisations. The film is free-standing and has that mean ε, and the sunlight is AM1.5G. The sphere is far smaller than the wavelength, and a value for a range is a mean over photon energy.", "The lowest plasmon is taken as the first energy at which ε₁ rises through zero with an ε₂ under 2, or under 5 if that zero is sharp."], "structure": {"cell": {"a": 5.633, "b": 4.026, "c": 13.973}, "sites": [["Pd", "4c", 0.1225, 0.25, 0.151], ["Pd", "4c", 0.1287, 0.25, 0.5522], ["Pd", "4c", 0.1321, 0.25, 0.7514], ["Pt", "4c", 0.1258, 0.25, 0.9509], ["Sn", "4c", 0.1246, 0.25, 0.3531]], "relaxed_in": "r²SCAN", "starting_structure": "a calculated one from the Alexandria database"}, "values": {"unscreened_plasma_energy_of_free_electrons_eV": 3.34, "least_unscreened_plasma_energy_over_polarisations_eV": 2.95, "polarisation_of_plasmon_and_onset": "along c", "lowest_plasmon_eV": null, "interband_onset_eV": null, "reflectance_percent": {"450 nm": 57, "550 nm": 63, "633 nm": 65, "650 nm": 65}, "permittivity_at_633_nm": {"ε1": -9.7, "ε2": 24}, "interband_ε2": {"0.5 eV": 89, "0.75 eV": 83, "1 eV": 50, "1.25 eV": 36, "1.5 eV": 34, "2 eV": 23, "3 eV": 11, "5 eV": 5.9}, "plasmonic_quality_−ε1/ε2_at_633_nm": 0.4, "colour_CIELAB": {"L*": 83, "a*": 0, "b*": 5, "C*": 5}, "sunlight_absorbed_by_an_opaque_piece_percent": 35, "daylight_through_a_10_nm_film_percent": 21, "width_of_hyperbolic_range_eV": 0.0, "absorption_of_a_small_sphere_in_water_um2_per_um3": {"400 to 700 nm": 16, "700 to 1350 nm": 3.9}, "mean_interband_ε2_from_800_to_2500_nm": 57}, "ground_state": {"method": "r²SCAN", "program": "dft", "energy_above_hull_meV_per_atom": 15, "magnetic_order": "none"}, "notes_on_the_results": {"notes": ["The free electrons' plasma energy is 3.34 eV (3.4 along a, 2.9 along b and 3.7 along c). The plasmon is given for light polarised along c, where the crystal conducts best. That polarisation's ε₁ first rises through zero at 5.16 eV, but with an ε₂ of 5.8 that is too damped to count as a plasmon. That polarisation has no plasmon up to 24 eV.", "For light polarised along c, the ε₂ of the transitions between bands is already over 1 at 0.3 eV, the lowest energy that is looked at, so no onset is given.", "At 633 nm, depending on the polarisation, it reflects 63% along a, 68% along b and 65% along c, a contrast of 5 points.", "The absorption of a small sphere of it in water has no strong, clear peak between 0.5 and 5 eV, but rises to 68 μm² per μm³ by 5 eV. The sphere's plasmon needs ε₁ near −3.5 and a small ε₂.", "From 7.55 eV to 8 eV, the highest that is looked at, ε₁ is negative for one polarisation and positive for another, and that is the widest of several such stretches. But to count as hyperbolic it has to be larger in size than ε₂ in both, and no such range is 0.05 eV wide. Within that stretch it comes nearest at 7.76 eV, where ε is −0.02 + 3.9i along a, −0.12 + 3.8i along b and 0.12 + 3.8i along c."]}, "run_times": {"this_property": ["r²SCAN single point with independent-particle optics (20 atoms, 216 k-points, 108-point k-mesh for the optics, 351 bands, k·p interpolation between the k-points): 3.9 min on 16 vCPUs (Intel Xeon)."]}}